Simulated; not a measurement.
{"series": "The residual resistivity of TaSi2 (C40) with vacancies on sites of Si", "what_changes": "their number", "about": "These values are gathered from the members' own records, and the series may have further members that aren't given here. A pair of members is compared in the methods that have both. The methods disagree on it if two put it in opposite orders, each by more than any stated margin, and it's otherwise too close to tell if one is within that margin. Signs are counted likewise. A percentage is null where the mean size is within the margin. Agreement between methods doesn't show that they're right.", "quantities": [{"quantity": "the residual resistivity, in µΩ·cm", "methods_and_checks": ["The Kubo–Greenwood formula on plane-wave DFT in VASP, with our own extrapolation from an added scattering rate η to none, in three random supercells of about 200 sites, with their atoms at rest after relaxations by a learned potential and then PBEsol. The cells' scatter leaves a value unsure by several per cent or more, in all the methods alike, so close members' order is unsure. We didn't calculate whether a crystal would hold so much disorder. We compared about 680 of our results with about 3 defects for each 100 sites, in PBEsol, with the dilute limit by another method and program, which they needn't match exactly. In hosts with ample carriers, about 530 defects with no spin gave a median of 0.99 times that limit, with four fifths between 0.78 and 1.22 times, and all between 0.3 and 2.5. Another 70 weak scatterers, whose limit is under 5 µΩ·cm, gave 0.8 to 2.3 times, and 34 that were run with spin 0.2 to 1.9. In semimetals and other hosts with few carriers, 46 gave 0.1 to 3.3 times. That leaves out the cases that we call unresolved and ten whose guests lay in another place, and no larger amount was compared. The functionals share these errors, so their spread is no bound on them. This method narrowly passed its lab check on crystals. r²SCAN (or PBEsol, for three with moments) was off by a factor of 1.32 on average, where our limit for passing is 1.35, against the measured residual resistivities of 21 crystals with 2 to 26% of vacancies or solutes. It gave 0.6 to 1.3 times the measured value, but 3.5 times for one nitride whose perfect crystal is unstable. It put in the right order all ten pairs that differ only in amount, and whose measured values differ by over 20%. None had interstitials or exchanged atoms, and none was of NiAl, TiN, Ru, Mo, Rh or Ir."], "members": [{"member": "3.2 for each 100 of all its sites, which is 5% of its Si sites", "r²SCAN": 107.0, "PBEsol": 106.0, "LDA": 106.0}, {"member": "5.8 for each 100 of all its sites, which is 9% of its Si sites", "r²SCAN": 168.0, "PBEsol": 164.0, "LDA": 165.0}, {"member": "12.2 for each 100 of all its sites, which is 18% of its Si sites", "r²SCAN": 196.0, "PBEsol": 186.0, "LDA": 186.0}], "agreement": {"margin": 2.0, "all methods": {"on_each_member's_sign": {"agree": 3, "disagree": 0}, "on_each_pair's_order": {"agree": 3, "disagree": 0}}, "PBEsol against r²SCAN": {"on_each_member's_sign": {"agree": 3, "disagree": 0}, "on_each_pair's_order": {"agree": 3, "disagree": 0}, "mean_difference": -5.0, "mean_absolute_difference_as_percent_of_the_mean_size": 3.2, "mean_absolute_difference_in_changes_between_members_as_percent_of_their_mean_size": 10.1}, "LDA against r²SCAN": {"on_each_member's_sign": {"agree": 3, "disagree": 0}, "on_each_pair's_order": {"agree": 3, "disagree": 0}, "mean_difference": -4.67, "mean_absolute_difference_as_percent_of_the_mean_size": 3.0, "mean_absolute_difference_in_changes_between_members_as_percent_of_their_mean_size": 10.1}}}]}